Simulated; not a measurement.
{"title": "The residual resistivity of amorphous Ir80N20", "composition, at.%": {"Ir": 80.0, "N": 20.0}, "series": ["The residual resistivity of amorphous Ir–N"], "method": "The Kubo–Greenwood formula, summed by our own script on the levels and velocities of plane-wave PAW DFT in VASP 6.6.1, in r²SCAN, PBEsol and LDA, all on structures that PBEsol relaxed at 520 eV on 2×2×2 k-points. Each method has one self-consistent run on each cell, on 8 other inequivalent k-points, at 400 eV, with a Gaussian smearing of 0.1 eV and the PBE PAW datasets N and Ir. The runs have no spin, and no moments were tried. A periodic cell conducts perfectly by itself, so each one's conductivity, as a mean over directions, was summed with an added scattering rate η of 0.1 to 0.5 eV (a Lorentzian's half width), and fitted to 1/(ρ + aη) + cη. The result is the cells' mean ρ, and the extrapolation is our own. The atoms are at rest, so it leaves out phonons, as well as grain boundaries, surfaces, spin–orbit coupling and localisation beyond the cell.", "structures found by": "Three glasses of 140 atoms in a cube were quenched on the learned potential PET-MAD-XS, which has no spin, with every mass set to 40 u. Each random packing was held at 4200 K for 4 ps, cooled to 1260 K at a fixed volume, in 20 ps, and then further at zero pressure. The learned potential PET-MAD relaxed its atoms, and PBEsol then relaxed those and its volume. That is a far faster quench than any real one, and a deposited film may be less dense, differently ordered, partly crystalline or of several phases.", "our tests": "We haven't tested the size of the glass's cell, or the speed of its quench.", "lab check": "This method missed its lab check on glasses. r²SCAN (or PBEsol, for one with moments) was off by a factor of 1.5 on average, where our limit for passing is 1.35, against the measured resistivities of 14 amorphous alloys of transition metals with Si, Al or N. It was too low for 12 of them, and sevenfold too low for the richest in Si. It also put two of Ti with Si in the wrong order, among three pairs that differ only in composition. All were of two elements, only one had N, and none had Cu, Ru, Rh, Ir, B, C, O or two transition metals.", "results": {"r²SCAN": {"the residual resistivity, in µΩ·cm": 120, "the same from each cell alone, µΩ·cm": [117, 124, 119], "the same from η of 0.2 to 0.6 eV, µΩ·cm": 119, "states at the Fermi level, per eV and atom": 0.83}, "PBEsol": {"the residual resistivity, in µΩ·cm": 117, "the same from each cell alone, µΩ·cm": [114, 121, 117], "the same from η of 0.2 to 0.6 eV, µΩ·cm": 117, "states at the Fermi level, per eV and atom": 0.88}, "LDA": {"the residual resistivity, in µΩ·cm": 116, "the same from each cell alone, µΩ·cm": [114, 120, 116], "the same from η of 0.2 to 0.6 eV, µΩ·cm": 116, "states at the Fermi level, per eV and atom": 0.89}}, "the methods' range, as % of their mean": 3, "each element's rough share of the states at the Fermi level within the atoms' spheres, in r²SCAN, %": {"Ir": 96, "N": 4}, "the relaxed cells, in PBEsol": {"density, g/cm³": 18.3, "shortest and typical distance from an atom of the first element to the nearest of the second, Å": {"N–N": [1.14, 2.77], "N–Ir": [1.77, 1.94], "Ir–Ir": [2.39, 2.58]}}, "the first cell": {"vectors, Å": [[12.543, 0.0, 0.0], [0.0, 12.543, 0.0], [0.0, 0.0, 12.543]], "atoms, Å": [["N", 3.47, 0.64, 3.32], ["N", 10.47, 6.96, 9.88], ["N", 7.5, 8.19, 10.14], ["N", 8.27, 10.21, 4.0], ["N", 7.74, 8.04, 6.52], ["N", 5.44, 0.73, 6.88], ["N", 6.8, 4.6, 10.65], ["N", 9.44, 10.75, 1.75], ["N", 2.67, 0.45, 6.91], ["N", 6.37, 3.03, 8.04], ["N", 2.13, 4.09, 9.28], ["N", 12.16, 10.39, 2.5], ["N", 7.87, 1.63, 9.39], ["N", 1.49, 12.27, 1.47], ["N", 4.89, 3.51, 6.07], ["N", 0.08, 2.08, 4.52], ["N", 10.38, 0.29, 5.13], ["N", 2.71, 4.28, 12.54], ["N", 10.75, 1.42, 2.01], ["N", 11.2, 8.01, 7.31], ["N", 12.04, 10.72, 5.37], ["N", 8.9, 2.19, 9.56], ["N", 9.28, 0.88, 11.92], ["N", 10.48, 0.5, 2.62], ["N", 11.42, 1.64, 7.92], ["N", 6.52, 0.97, 3.06], ["N", 3.56, 6.02, 2.35], ["N", 9.86, 4.53, 11.0], ["Ir", 12.09, 2.58, 6.39], ["Ir", 6.52, 5.15, 2.78], ["Ir", 2.42, 4.7, 3.27], ["Ir", 6.81, 3.84, 6.2], ["Ir", 6.39, 11.61, 6.27], ["Ir", 5.21, 7.03, 8.48], ["Ir", 0.46, 10.48, 8.39], ["Ir", 8.06, 7.88, 12.01], ["Ir", 3.96, 4.85, 9.27], ["Ir", 12.08, 2.81, 9.28], ["Ir", 8.61, 6.0, 4.37], ["Ir", 1.39, 8.39, 12.2], ["Ir", 3.41, 7.06, 0.74], ["Ir", 11.98, 5.92, 1.17], ["Ir", 9.55, 9.79, 11.27], ["Ir", 1.98, 10.61, 10.66], ["Ir", 6.11, 2.65, 2.23], ["Ir", 11.77, 4.46, 11.55], ["Ir", 2.67, 11.96, 8.43], ["Ir", 6.31, 10.44, 4.03], ["Ir", 5.68, 11.23, 11.96], ["Ir", 9.13, 12.01, 6.46], ["Ir", 11.21, 4.74, 7.74], ["Ir", 4.42, 4.58, 1.2], ["Ir", 2.24, 6.59, 5.37], ["Ir", 3.81, 3.09, 11.44], ["Ir", 0.1, 8.52, 1.91], ["Ir", 12.44, 3.67, 3.33], ["Ir", 10.41, 7.93, 0.54], ["Ir", 11.17, 10.48, 0.74], ["Ir", 8.51, 6.49, 1.69], ["Ir", 4.34, 10.31, 9.79], ["Ir", 8.35, 3.62, 1.33], ["Ir", 9.51, 11.68, 3.62], ["Ir", 7.64, 1.28, 0.41], ["Ir", 6.74, 4.84, 8.7], ["Ir", 0.56, 8.11, 6.84], ["Ir", 5.51, 9.47, 1.59], ["Ir", 9.47, 1.95, 5.69], ["Ir", 8.15, 11.94, 11.21], ["Ir", 2.63, 9.33, 1.84], ["Ir", 8.94, 8.95, 2.53], ["Ir", 10.33, 8.66, 9.03], ["Ir", 10.65, 7.11, 3.12], ["Ir", 3.99, 11.36, 3.0], ["Ir", 1.5, 5.76, 12.07], ["Ir", 4.17, 8.84, 3.82], ["Ir", 6.34, 3.3, 12.12], ["Ir", 3.14, 11.58, 0.48], ["Ir", 8.87, 8.59, 5.08], ["Ir", 8.22, 5.28, 11.84], ["Ir", 7.52, 0.69, 4.57], ["Ir", 4.73, 3.69, 4.19], ["Ir", 7.82, 7.38, 8.36], ["Ir", 6.28, 12.02, 1.89], ["Ir", 3.23, 7.14, 10.57], ["Ir", 4.25, 5.3, 6.57], ["Ir", 10.81, 6.82, 5.82], ["Ir", 2.51, 6.7, 7.95], ["Ir", 3.79, 2.0, 6.6], ["Ir", 3.68, 0.32, 10.68], ["Ir", 10.83, 9.93, 6.75], ["Ir", 10.04, 2.53, 11.15], ["Ir", 2.8, 9.36, 7.8], ["Ir", 10.38, 4.23, 5.26], ["Ir", 4.69, 2.36, 9.06], ["Ir", 9.44, 11.17, 9.05], ["Ir", 5.24, 5.55, 11.42], ["Ir", 7.01, 10.12, 9.81], ["Ir", 4.88, 1.1, 0.4], ["Ir", 6.33, 1.13, 10.66], ["Ir", 0.54, 11.92, 12.34], ["Ir", 7.81, 10.34, 0.67], ["Ir", 5.67, 8.03, 10.84], ["Ir", 1.28, 11.3, 3.2], ["Ir", 11.9, 7.03, 11.14], ["Ir", 8.81, 5.36, 6.96], ["Ir", 9.32, 5.55, 9.41], ["Ir", 0.69, 5.41, 9.39], ["Ir", 11.18, 9.53, 4.05], ["Ir", 7.31, 1.37, 7.26], ["Ir", 4.07, 10.52, 5.69], ["Ir", 6.51, 6.6, 5.91], ["Ir", 0.31, 4.97, 5.66], ["Ir", 6.1, 7.04, 0.87], ["Ir", 4.31, 7.93, 6.18], ["Ir", 6.64, 7.8, 3.39], ["Ir", 3.4, 2.29, 2.44], ["Ir", 5.46, 9.63, 7.7], ["Ir", 1.5, 8.69, 4.13], ["Ir", 2.23, 1.39, 0.29], ["Ir", 5.4, 12.36, 8.62], ["Ir", 2.03, 2.19, 9.77], ["Ir", 11.33, 12.31, 7.87], ["Ir", 2.56, 0.18, 5.01], ["Ir", 2.0, 3.9, 7.33], ["Ir", 11.12, 2.94, 1.06], ["Ir", 10.79, 12.3, 11.28], ["Ir", 10.16, 4.64, 2.71], ["Ir", 12.39, 0.14, 5.13], ["Ir", 0.07, 1.93, 11.67], ["Ir", 12.04, 9.8, 10.88], ["Ir", 0.54, 6.42, 3.48], ["Ir", 0.44, 0.13, 9.8], ["Ir", 1.08, 8.18, 9.54], ["Ir", 4.56, 6.33, 4.08], ["Ir", 3.83, 9.3, 12.07], ["Ir", 8.16, 3.36, 3.98], ["Ir", 1.4, 10.55, 5.89], ["Ir", 1.9, 2.76, 4.9], ["Ir", 1.17, 3.67, 1.09], ["Ir", 8.03, 9.84, 7.34]]}, "notes_on_the_results": {"doubts": ["Up to 4 of a cell's light atoms ended within 1.6 Å of another, and so are bonded to each other."]}, "run_times": ["melting and quenching, on the learned potential PET-MAD-XS, 3 runs (140 atoms): 877 to 1,359 s each on 4 vCPUs (AMD EPYC, Intel Xeon).", "relaxations with the learned potential PET-MAD, and not DFT, 3 runs (140 atoms): 27 to 53 s each on 4 vCPUs (Intel Xeon).", "PBEsol relaxation, in VASP, 9 runs (140 atoms): 628 to 4,486 s each on 32 vCPUs (AMD EPYC, Intel Xeon).", "r²SCAN single point with optical matrix elements, in VASP, 3 runs (140 atoms): 1,885 to 2,141 s each on 32 vCPUs (Intel Xeon).", "PBEsol single point with optical matrix elements, in VASP, 3 runs (140 atoms): 1,164 to 2,131 s each on 32 vCPUs (AMD EPYC).", "LDA single point with optical matrix elements, in VASP, 3 runs (140 atoms): 1,188 to 1,575 s each on 32 vCPUs (AMD EPYC)."]}